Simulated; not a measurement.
{"formula": "Li2YMnSe4", "space_group": "P2/m", "property": "band gap", "method": {"name": "HSE06, without phonons or spin–orbit coupling", "program": "dft", "known_error": "In our tests HSE06 and r²SCAN disagreed on which magnets are half-metals, as on Co₂MnSi and Co₂FeSi, and we have no test of one spin's gap against measurement."}, "notes": ["HSE06 exaggerates a metal's splitting of the spins, and can make a half-metal of one that really has no such gap, or no moments.", "The calculation keeps the crystal's symmetry, so it could miss a gap that needs orbitals or charges to order, or atoms to pair.", "The remaining notes are on the crystal's structure and ground state.", "Without a U, r²SCAN can turn an insulating sulfide or selenide with moments into a metal, as r²SCAN did GaV₄S₈ in our tests, though most such metals had no gap in HSE06 either.", "r²SCAN can give a metal moments that are too large, or that the real one lacks, and can choose the wrong order."], "values": {"band_gap_eV": 0.0, "gap_of_one_spin_eV": 2.45}, "structure": {"cell": {"a": 6.73, "b": 3.922, "c": 6.776, "beta": 109.05}, "sites": [["Li", "1a", 0, 0, 0], ["Li", "1e", 0.5, 0.5, 0], ["Y", "1f", 0, 0.5, 0.5], ["Mn", "1g", 0.5, 0, 0.5], ["Se", "2m", 0.2695, 0, 0.7471], ["Se", "2n", 0.2706, 0.5, 0.2583]], "relaxed_in": "r²SCAN", "starting_structure": "a calculated one from the Alexandria database"}, "ground_state": {"method": "r²SCAN", "program": "dft", "energy_above_hull_meV_per_atom": 49, "band_gap_eV": 0.0, "magnetic_order": "ferromagnetic"}, "notes_on_the_results": {"notes": ["It is a half-metal in HSE06: the minority spin has a gap of 2.45 eV, with the Fermi level about 0.3 eV above the gap's lower edge.", "In r²SCAN it is a half-metal too."]}, "run_times": {"this_property": ["HSE06 single point with band energies, 2 runs (8 atoms, 96 k-points, bands at 10 k-points, spin-polarised): 48 s to 2.5 min each on 16 vCPUs (Intel Xeon).", "PBEsol+U single point, 2 runs (8 atoms, 18 k-points, spin-polarised): 8 to 9 s each on 4 vCPUs (Intel Xeon).", "PBEsol+U search for the lowest filling of the orbitals (8 atoms, 18 k-points, spin-polarised, light settings): 8 s on 4 vCPUs (Intel Xeon).", "Together these used 54 vCPU-minutes."]}}